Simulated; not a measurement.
{"formula": "MnTi2O5", "space_group": "C2/c", "property": "phonon spectrum", "method": {"name": "harmonic phonons by finite displacements in r²SCAN+U", "program": "The DFT code for the forces and phonopy 4.13 for the interpolation, with our own scripts for the force constants and sums", "known_error": "In our tests of r²SCAN on magnetic insulators, mostly with a U, the highest optical frequency at Γ, without any longitudinal shift, was typically 1% from the measured one and at worst 35% (17 crystals), and the entropy, which lacks the spins' part, up to 22% too low (4)."}, "notes": ["The force constants are from frozen waves at 6 distinct wavevectors, on a superlattice that is at least 10 Å across.", "The LO–TO splitting is from Born charges and ε∞ found by perturbation theory with PBEsol+U, on the crystal as relaxed in PBEsol+U, with a U of 3.9 eV on Mn, so the longitudinal modes and the highest frequency are less sure than the rest.", "The optical frequencies at Γ are without the shift of the longitudinal modes.", "The sums over the modes are given whether or not the crystal survives to each temperature, and leave out anharmonicity, thermal expansion and the spins' part.", "An instability between the calculated wavevectors could be missed, as could a weak one to a uniform strain.", "The Debye temperature is that of a Debye spectrum with the same mean frequency, and can lie far from the usual one, which rests on the sound waves.", "The dispersion's lines are in the reciprocal axes of the conventional cell, and run from Γ up to the wave that doubles the primitive cell. A point with * is interpolated, which is least sure for the lowest branches, and can make a real mode imaginary. At ζ = 0 the longitudinal modes have their shift for that direction.", "Wavevectors q are in the reciprocal axes of the conventional cell.", "The remaining notes are on the crystal's structure and ground state.", "In our tests on oxides of divalent Mn or Ni, the gap in r²SCAN with a U was mostly too narrow, by up to 1.8 eV.", "r²SCAN+U can choose the wrong magnetic order, or give one to a crystal that really has none."], "caution": "The crystal's structure or ground state is in some doubt; see the notes after the results.", "structure": {"cell": {"a": 10.017, "b": 5.297, "c": 7.09, "beta": 110.13}, "sites": [["Mn", "4a", 0, 0, 0], ["Ti", "8f", 0.1337, 0.4863, 0.2178], ["O", "4e", 0, 0.2264, 0.25], ["O", "8f", 0.0866, 0.362, 0.9434], ["O", "8f", 0.1984, 0.1801, 0.6704]], "relaxed_in": "r²SCAN+U (U = 1.7 eV on Mn and 1.4 eV on Ti)", "starting_structure": "a calculated one from the Open Quantum Materials Database"}, "values": {"has_imaginary_modes": false, "highest_frequency_cm-1": 844, "optical_frequencies_at_gamma_cm-1": [125, 136, 142, 154, 175, 183, 188, 205, 219, 225, 231, 239, 255, 259, 267, 275, 277, 301, 318, 325, 335, 358, 380, 381, 382, 403, 412, 417, 429, 441, 459, 463, 466, 491, 520, 525, 530, 547, 568, 570, 603, 610, 704, 725, 758], "highest_longitudinal_frequency_at_gamma_cm-1": 836, "frequencies_at_zone_boundary_cm-1": {"q = (1, 0, 0)": [85, 104, 122, 133, 134, 148, 158, 162, 172, 204, 223, 230, 230, 240, 243, 260, 269, 269, 304, 310, 312, 313, 321, 341, 351, 369, 386, 393, 396, 403, 411, 420, 461, 465, 475, 477, 485, 517, 530, 533, 583, 590, 595, 598, 615, 691, 785, 844], "q = (0, 0, 1/2)": [93, 93, 100, 100, 143, 143, 170, 170, 187, 187, 219, 219, 239, 239, 249, 249, 265, 265, 292, 292, 312, 312, 339, 339, 366, 366, 395, 395, 411, 411, 432, 432, 451, 451, 480, 480, 508, 508, 532, 532, 561, 561, 606, 606, 704, 704, 765, 765], "q = (1/2, 1/2, 0)": [99, 110, 116, 130, 137, 141, 145, 176, 182, 194, 199, 212, 222, 230, 249, 265, 271, 279, 280, 284, 306, 315, 316, 327, 356, 357, 376, 390, 402, 402, 426, 438, 446, 465, 468, 477, 490, 509, 530, 539, 549, 581, 589, 637, 700, 728, 755, 777], "q = (1, 0, 1/2)": [107, 107, 127, 127, 141, 141, 173, 173, 196, 196, 228, 228, 239, 239, 265, 265, 273, 273, 299, 299, 303, 303, 344, 344, 369, 369, 386, 386, 420, 420, 428, 428, 438, 438, 459, 459, 482, 482, 525, 525, 578, 578, 602, 602, 678, 678, 819, 819], "q = (1/2, 1/2, 1/2)": [114, 119, 127, 131, 150, 156, 169, 172, 181, 190, 204, 217, 228, 229, 247, 262, 268, 285, 292, 293, 315, 325, 343, 345, 348, 365, 376, 389, 390, 403, 424, 426, 448, 448, 462, 479, 496, 501, 522, 527, 552, 578, 614, 618, 715, 719, 765, 780]}, "dispersion_cm-1": {"(ζ, 0, 0)": {"ζ = 0": [0, 0, 0, 125, 136, 142, 154, 179, 183, 188, 205, 219, 225, 235, 255, 259, 267, 275, 277, 301, 316, 321, 325, 358, 362, 380, 381, 384, 403, 417, 429, 441, 459, 463, 464, 466, 520, 525, 530, 539, 568, 570, 583, 603, 610, 704, 758, 837], "ζ = 1/2*": [67, 79, 117, 118, 129, 148, 155, 162, 175, 192, 228, 230, 235, 236, 243, 249, 255, 274, 275, 306, 316, 323, 335, 357, 366, 369, 375, 381, 402, 418, 422, 432, 442, 461, 472, 473, 502, 528, 535, 535, 569, 580, 584, 610, 613, 693, 773, 842], "ζ = 1": [85, 104, 122, 133, 134, 148, 158, 162, 172, 204, 223, 230, 230, 240, 243, 260, 269, 269, 304, 310, 312, 313, 321, 341, 351, 369, 386, 393, 396, 403, 411, 420, 461, 465, 475, 477, 485, 517, 530, 533, 583, 590, 595, 598, 615, 691, 785, 844]}, "(0, ζ, 0)": {"ζ = 0": [0, 0, 0, 125, 136, 142, 154, 175, 183, 189, 205, 219, 225, 231, 239, 259, 265, 275, 277, 301, 301, 318, 327, 335, 358, 380, 382, 382, 403, 412, 417, 437, 441, 463, 466, 491, 517, 520, 530, 547, 558, 568, 570, 610, 702, 725, 758, 774], "ζ = 1/2*": [93, 100, 127, 134, 138, 139, 153, 156, 183, 195, 205, 208, 222, 230, 244, 248, 270, 274, 295, 302, 307, 317, 322, 324, 342, 351, 369, 391, 396, 422, 423, 448, 450, 455, 479, 481, 491, 506, 516, 546, 553, 559, 591, 646, 703, 732, 754, 772], "ζ = 1": [85, 104, 122, 133, 134, 148, 158, 162, 172, 204, 223, 230, 230, 240, 243, 260, 269, 269, 304, 310, 312, 313, 321, 341, 351, 369, 386, 393, 396, 403, 411, 420, 461, 465, 475, 477, 485, 517, 530, 533, 583, 590, 595, 598, 615, 691, 785, 844]}, "(0, 0, ζ)": {"ζ = 0": [0, 0, 0, 129, 136, 142, 154, 175, 183, 188, 205, 219, 225, 237, 255, 259, 267, 275, 277, 301, 302, 318, 325, 358, 360, 380, 381, 403, 404, 417, 429, 441, 459, 463, 466, 488, 520, 525, 530, 533, 568, 570, 603, 610, 676, 704, 758, 767], "ζ = 1/4*": [51, 52, 99, 120, 122, 149, 150, 180, 181, 203, 206, 224, 224, 236, 257, 260, 267, 269, 274, 301, 309, 315, 318, 358, 359, 375, 384, 398, 412, 422, 422, 433, 455, 459, 480, 486, 498, 520, 533, 538, 562, 565, 604, 608, 689, 706, 761, 767], "ζ = 1/2": [93, 93, 100, 100, 143, 143, 170, 170, 187, 187, 219, 219, 239, 239, 249, 249, 265, 265, 292, 292, 312, 312, 339, 339, 366, 366, 395, 395, 411, 411, 432, 432, 451, 451, 480, 480, 508, 508, 532, 532, 561, 561, 606, 606, 704, 704, 765, 765]}}, "density_of_states": {"bin_width_cm-1": 50, "percent_of_modes": [0, 2, 10, 9, 11, 10, 9, 10, 9, 9, 6, 5, 3, 2, 2, 3, 1]}, "mean_frequency_cm-1": 367, "mean_frequency_by_element_cm-1": {"Mn": 189, "Ti": 309, "O": 427}, "debye_temperature_of_the_mean_frequency_K": 705, "widest_gap_cm-1": 0, "zero_point_energy_meV_per_atom": 68.3, "vibrational_free_energy_meV_per_atom": {"50 K": 68, "100 K": 67, "200 K": 60, "298 K": 45, "600 K": -35, "1000 K": -197}, "vibrational_entropy_J_per_K_mol_atoms": {"50 K": 0.7, "100 K": 3.4, "200 K": 10.8, "298 K": 17.6, "600 K": 32.5, "1000 K": 44.6}, "isochoric_heat_capacity_J_per_K_mol_atoms": {"50 K": 1.9, "100 K": 6.7, "200 K": 14.8, "298 K": 18.9, "600 K": 23.1, "1000 K": 24.2}, "isochoric_specific_heat_at_298_K_J_per_g_K": 0.657, "mean_on_site_force_constant_N_per_m": {"Mn": 139, "Ti": 349, "O": 198}, "rms_displacement_along_one_axis_at_298_K_Å": {"Mn": 0.08, "Ti": 0.067, "O": 0.077}, "rms_displacement_along_one_axis_at_0_K_Å": {"Mn": 0.044, "Ti": 0.04, "O": 0.055}, "rms_displacement_by_axis_at_298_K_Å": {"Mn": {"a": 0.091, "b": 0.067, "c": 0.084}, "Ti": {"a": 0.064, "b": 0.068, "c": 0.068}, "O": {"a": 0.079, "b": 0.073, "c": 0.077}}}, "ground_state": {"method": "r²SCAN+U", "program": "dft", "energy_above_hull_meV_per_atom": 35, "magnetic_order": "antiferromagnetic"}, "notes_on_the_results": {"notes": ["The zone's boundary is listed only where a wave doubles the cell. The softest mode there has 55% of its kinetic energy on Mn, 32% on Ti and 13% on O, and moves the atoms mostly along c. Mn moves furthest.", "The spectrum has no gap wider than 6 cm⁻¹.", "The forces are those of its calculated antiferromagnetic order at 0 K.", "The remaining notes are on the crystal's structure and ground state.", "Another structure of this formula, one built by analogy in space group Cmcm, lies 19 meV per atom below the crystal."]}, "run_times": {"this_property": ["r²SCAN+U single point, 120 runs (spin-polarised): from 11 s (16 atoms, 144 k-points) to 2.6 min (32 atoms, 72 k-points) on 16 vCPUs, summing to 1.7 h.", "PBEsol+U single point (16 atoms, 72 k-points, spin-polarised): 18 s on 4 vCPUs (Intel Xeon).", "PBEsol+U single point (16 atoms, 245 k-points, spin-polarised): 14 s on 16 vCPUs (AMD EPYC).", "PBEsol+U relaxation (16 atoms, 72 k-points, spin-polarised, 7 steps): 9 s on 16 vCPUs (AMD EPYC).", "PBEsol+U single point with band energies, 3 runs (16 atoms, 245 k-points, spin-polarised): from 13 s (bands at 30 k-points) to 17 s (bands at 92 k-points) on 16 vCPUs (AMD EPYC), summing to 45 s.", "PBEsol+U DFPT permittivity and Born charges with their ground state (16 atoms, 100 k-points, further k-points of its own for the field's response, spin-polarised): 40 s on 16 vCPUs (AMD EPYC).", "phonopy, phonon spectrum and thermal properties from given force constants (16 atoms): 8 s on 4 vCPUs (AMD EPYC).", "phonopy, phonon density of states from given force constants (16 atoms): 5 s on 4 vCPUs (AMD EPYC).", "phonopy, phonon dispersion from given force constants (16 atoms): 2 s on 4 vCPUs (AMD EPYC).", "Together these used 27 vCPU-hours."]}}